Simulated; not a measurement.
{"formula": "Ta2CrSi6", "space_group": "C222", "property": "orbital make-up of the electronic states", "method": {"name": "r²SCAN, with Löwdin's projections of the states", "program": "our DFT code", "known_error": "In our tests on 61 crystals, our DFT code and VASP agreed within 0.05 eV on a centre and 1 point on a share nine times in ten, but another choice of orbitals often changes a share by 10 to 60% of itself, and typically moves a centre by 0.1 eV, or by 0.3 for an early metal's d and 0.7 for a metal's p."}, "notes": ["Our DFT code projects the states on free atoms' orbitals, made orthogonal by Löwdin's method, and our own script averages over energy, so counts and shares are approximate.", "A shell's centre is the mean energy of the middle 80% of its filled states, over all its element's atoms, and its marks are the means around their 10% and 90% points. Its count includes its share of the bonds, so a formally empty shell has one too.", "Energies are from the Fermi level, and states are counted down to −17 eV. A shell may have gaps between its marks, so its centre is a mean and needn't be a level. Weight in a distant band can pull a mark far out, and the centre too.", "Densities of states are of both spins, and are converged to about 5%, except beside narrow peaks and in dips. Those at the Fermi level are averaged over about 0.1 eV, so beside a steep edge they take in its tail.", "The rest of the states lies in shells that aren't named, such as most elements' outer s, or in no orbital, as between the atoms. Most metals' empty p shells aren't projected on, so their neighbours' counts and shares take in part of that weight.", "These states are calculated without spin–orbit coupling, which would split Ta 5d.", "The remaining notes are on the crystal's structure and ground state.", "r²SCAN puts the magnetic metals Cr, Fe and Co too low in energy beside many of their compounds, so one that has been made can seem unstable, most of all where that element is among its competing phases.", "r²SCAN can give a metal moments that are too large, or that the real one lacks, and can choose the wrong order."], "structure": {"cell": {"a": 4.634, "b": 8.21, "c": 6.481}, "sites": [["Ta", "4k", 0.25, 0.25, 0.6671], ["Cr", "2a", 0, 0, 0], ["Si", "4g", 0, 0.3441, 0], ["Si", "8l", 0.2455, 0.4222, 0.3274]], "relaxed_in": "r²SCAN", "starting_structure": "a calculated one from the Alexandria database"}, "values": {"filled_shells": {"Ta 5d": {"electrons_per_atom": 4.5, "centre_eV": -3.19, "lower_mark_eV": -7.9, "upper_mark_eV": -0.8}, "Cr 3d": {"electrons_per_atom": 5.4, "centre_eV": -2.29, "lower_mark_eV": -5.5, "upper_mark_eV": -0.6}, "Si 3p": {"electrons_per_atom": 2.7, "centre_eV": -4.81, "lower_mark_eV": -10.1, "upper_mark_eV": -1.8}}, "states_at_the_fermi_level_per_eV_per_atom": 0.15, "mean_states_per_eV_per_atom_in_ranges_from_the_fermi_level": {"−1.5 to 0 eV": 0.33, "−0.3 to 0 eV": 0.29, "0 to 0.3 eV": 0.23, "0 to 1.5 eV": 0.31}, "shares_at_the_fermi_level_percent": {"Ta 5d": 40, "Cr 3d": 31, "Si 3p": 20, "the rest": 9}, "states_at_the_fermi_level_per_eV_per_atom_of_its_element": {"Ta 5d": 0.27, "Cr 3d": 0.42, "Si 3p": 0.044}}, "ground_state": {"method": "r²SCAN", "program": "our DFT code", "energy_above_hull_meV_per_atom": 66, "magnetic_order": "antiferromagnetic"}, "notes_on_the_results": {"notes": ["Within 1.5 eV of the Fermi level the density of states, per eV and atom and averaged over about 0.1 eV, is highest (0.57) at the upper end of that range. Within 1.5 eV of the Fermi level it is lowest (0.15) at the Fermi level."]}, "run_times": {"this_property": ["Our DFT code, r²SCAN single point with density of states (18 atoms, 9×9×9 k-mesh, 16×16×16 k-mesh for the density of states, spin-polarised): 6.5 min on 16 vCPUs (AMD EPYC)."]}}